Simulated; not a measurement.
{"formula": "Zn2GeS4", "space_group": "I-42m", "property": "Pockels effect", "method": {"name": "r²SCAN perturbation theory for χ⁽²⁾, the Raman tensors, the Born charges and the vibrations at Γ, in a clamped cell at 0 K and at low optical frequency", "program": "The DFT code, with our own scripts for combining those by Veithen, Gonze and Ghosez's formula", "known_error": "In our tests on ten bulk crystals with gaps over 1.5 eV in r²SCAN, a main entry was typically 16% from the measured one and 0.6 to 1.3 times it, but three or four times off against films of AlN and GaN, and other entries were rougher."}, "notes": ["r is in Voigt's notation, with x, y and z along a, b and c. Symmetry gives the entries that aren't listed, and all change sign in the inverted crystal.", "Each largest value is over all polarisations of the light and directions of the field. The field's sense, which isn't given, is the one that makes r positive, and its parts' signs follow that.", "A field E changes the refractive index n by −n³rE/2.", "The remaining notes are on the crystal's structure and ground state.", "The gap in r²SCAN is typically 20 to 30% too narrow, by our tests."], "structure": {"cell": {"a": 5.456, "c": 9.988}, "sites": [["Zn", "4d", 0, 0.5, 0.25], ["Ge", "2a", 0, 0, 0], ["S", "8i", 0.2445, 0.2445, 0.1179]], "relaxed_in": "r²SCAN", "starting_structure": "a calculated one from the Materials Project"}, "values": {"largest_r_pm_per_V": 3.39, "largest_n3r_pm_per_V": 43.1, "largest_n3r_over_the_permittivity_along_the_field_pm_per_V": 5.22, "of_the_largest_r": {"light_polarised": "at θ = 53° from z and φ = 45° from x", "field": "at θ = 58° from z and φ = 45° from x", "electrons_part_pm_per_V": 2.78, "ions_part_pm_per_V": 0.61, "clamped_permittivity_along_the_field": 8.3, "vibrations_that_give_most": [{"frequency_cm-1": 105, "part_pm_per_V": 0.42, "kinetic_energy": "47% on Zn and 44% on S"}, {"frequency_cm-1": 302, "part_pm_per_V": 0.4, "kinetic_energy": "73% on S and 18% on Zn"}, {"frequency_cm-1": 189, "part_pm_per_V": 0.17, "kinetic_energy": "49% on Ge and 47% on S"}]}, "r_pm_per_V": {"r41": -2.99, "r63": -2.81}, "electrons_parts_pm_per_V": {"r41": -2.38, "r63": -2.48}, "ions_parts_pm_per_V": {"r41": -0.61, "r63": -0.34}, "refractive_indices_for_light_polarised": {"across c": 2.319, "along c": 2.364}}, "ground_state": {"method": "r²SCAN", "program": "dft", "energy_above_hull_meV_per_atom": 7, "magnetic_order": "none"}, "notes_on_the_results": {"notes": ["The electrons' response keeps r²SCAN's own gap, which is about 2.9 eV on its k-mesh, though a mesh can miss the band edges. The cell is clamped, as above its acoustic resonances, so the part that a piezoelectric strain adds is left out.", "The product n³r is largest for about the same light and field as r.", "The ratio of n³r to the clamped permittivity along the field is largest for about the same light and field as r."]}, "run_times": {"this_property": ["r²SCAN DFPT Raman tensors and χ⁽²⁾ with their ground state (7 atoms, 5×5×5 k-mesh, 6×6×6 k-mesh for the density and further k-points of its own for the field's response): 77 s on 16 vCPUs (Intel Xeon).", "r²SCAN DFPT Γ-point phonons, permittivity and Born charges with their ground state (7 atoms, 5×5×5 k-mesh, further k-points of its own for the field's response): 72 s on 4 vCPUs (Intel Xeon Platinum 8259CL).", "Together these used 25 vCPU-minutes."]}}